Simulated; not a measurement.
{"formula": "BaHfGe2O7", "space_group": "C2", "property": "electric field gradients and quadrupole couplings", "method": {"name": "r²SCAN", "program": "dft", "known_error": "In our tests on 74 crystals, 83 quadrupole couplings of various elements lay typically 10% from the measured ones, and within 25% four times in five, though small ones can be far off."}, "notes": ["The gradients are for atoms at rest. Vzz is the tensor's principal value of largest size. A coupling is the size of eQVzz/h, for the isotope's tabulated quadrupole moment Q (Stone, IAEA, INDC(NDS)-0833, 2021). A site's number counts its element's sites in the structure's order.", "Spin–orbit coupling is left out, which can move the gradients at and beside Hf. In our tests it moved some heavy elements' by next to nothing, and Bi's in Bi₂Se₃ by over half.", "The remaining notes are on the crystal's structure and ground state.", "The gap in r²SCAN is typically 20 to 30% too narrow, by our tests."], "caution": "Some of these results are doubtful; see the notes after them.", "values": {"sites": {"Ba": {"Vzz_1e21_V_per_m2": -18.6, "asymmetry": 0.9, "isotope": "137Ba", "quadrupole_coupling_size_MHz": 106, "highest_NQR_line_MHz": 59.9}, "Hf": {"Vzz_1e21_V_per_m2": -17.3, "asymmetry": 0.15, "isotope": "177Hf", "quadrupole_coupling_size_MHz": 1412, "highest_NQR_line_MHz": 302}, "Ge": {"Vzz_1e21_V_per_m2": -7.16, "asymmetry": 0.95, "isotope": "73Ge", "quadrupole_coupling_size_MHz": 33.9, "highest_NQR_line_MHz": 5.22}, "O1": {"Vzz_1e21_V_per_m2": 10.9, "asymmetry": 0.49, "Vzz_axis": "at 23° to its shortest bond (to Ge)", "isotope": "17O", "quadrupole_coupling_size_MHz": 6.74, "highest_NQR_line_MHz": 1.94}, "O2": {"Vzz_1e21_V_per_m2": 10.8, "asymmetry": 0.28, "Vzz_axis": "towards a neighbouring Ge", "isotope": "17O", "quadrupole_coupling_size_MHz": 6.68, "highest_NQR_line_MHz": 1.97}, "O3": {"Vzz_1e21_V_per_m2": 10.3, "asymmetry": 0.19, "Vzz_axis": "towards a neighbouring Ge", "isotope": "17O", "quadrupole_coupling_size_MHz": 6.39, "highest_NQR_line_MHz": 1.9}, "O4": {"Vzz_1e21_V_per_m2": 9.38, "asymmetry": 0.16, "Vzz_axis": "towards a neighbouring Ge", "isotope": "17O", "quadrupole_coupling_size_MHz": 5.81, "highest_NQR_line_MHz": 1.73}}}, "structure": {"cell": {"a": 7.376, "b": 8.92, "c": 4.867, "beta": 99.07}, "sites": [["Ba", "2a", 0, 0, 0], ["Hf", "2a", 0, 0.5867, 0], ["Ge", "4c", 0.2142, 0.2646, 0.4328], ["O", "2b", 0, 0.1857, 0.5], ["O", "4c", 0.1346, 0.7647, 0.2578], ["O", "4c", 0.1658, 0.4292, 0.2378], ["O", "4c", 0.2045, 0.6263, 0.7727]], "relaxed_in": "r²SCAN", "starting_structure": "a calculated one from the Alexandria database"}, "ground_state": {"method": "r²SCAN", "program": "dft", "energy_above_hull_meV_per_atom": 49, "magnetic_order": "none"}, "notes_on_the_results": {"notes": ["By Löwdin's projections, O1's p orbital along the axis of Vzz holds 1.51 electrons, and the two across it 1.78 each on average; O2's p orbital along the axis of Vzz holds 1.52 electrons, and the two across it 1.77 each on average; O3's p orbital along the axis of Vzz holds 1.52 electrons, and the two across it 1.77 each on average. These counts move charge from anions to cations, so they compare only between sites with like neighbours, and to about 0.03 electron. In our tests such counts followed large changes of a gradient, but not always those of about 10%.", "Where the asymmetry is near 1, Vzz's sign and axis say little."]}, "run_times": {"this_property": ["r²SCAN single point with electric field gradients (11 atoms, 288 k-points): 41 s on 4 vCPUs (AMD EPYC).", "r²SCAN single point (11 atoms, 288 k-points): 43 s on 4 vCPUs (AMD EPYC).", "Together these used 5.6 vCPU-minutes."]}}